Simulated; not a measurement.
{"formula": "Zn3(PO4)2·H2O", "space_group": "P2_1/c", "property": "spin–orbit splittings at the band edges", "method": {"name": "r²SCAN with spin–orbit coupling", "program": "dft", "known_error": "In our tests on 11 semiconductors with no atom heavier than tellurium, r²SCAN's split-off energies were typically 5% under the measured ones (in Carrier and Wei, arXiv:cond-mat/0403409), while its gaps are usually too narrow, and its spin splittings have had only one test against measurement (Sakano et al., arXiv:1205.3005)."}, "notes": ["The bands, and so the gap, were made self-consistent with spin–orbit coupling, with no atom moved.", "The crystal has an inversion, which with time reversal keeps every level twofold, so no band's spins are split.", "The remaining notes are on the crystal's structure and ground state.", "The gap in r²SCAN is typically 20 to 30% too narrow, by our tests."], "structure": {"cell": {"a": 8.703, "b": 4.872, "c": 16.692, "beta": 94.96}, "sites": [["Zn", "4e", 0.0652, 0.2028, 0.3464], ["Zn", "4e", 0.1711, 0.2016, 0.5558], ["Zn", "4e", 0.4195, 0.0083, 0.8194], ["H", "4e", 0.4181, 0.715, 0.0662], ["H", "4e", 0.4311, 0.0468, 0.4071], ["P", "4e", 0.1834, 0.7072, 0.4444], ["P", "4e", 0.2632, 0.0075, 0.2172], ["O", "4e", 0.0365, 0.6475, 0.9031], ["O", "4e", 0.1157, 0.66, 0.7096], ["O", "4e", 0.1378, 0.1011, 0.9515], ["O", "4e", 0.2192, 0.6747, 0.0289], ["O", "4e", 0.242, 0.2322, 0.2826], ["O", "4e", 0.3046, 0.1545, 0.1403], ["O", "4e", 0.316, 0.7445, 0.3929], ["O", "4e", 0.4062, 0.6713, 0.7418], ["O", "4e", 0.4718, 0.232, 0.4174]], "relaxed_in": "r²SCAN", "starting_structure": "a calculated one from the Materials Project"}, "values": {"r²SCAN_gap_without_the_coupling_eV": 4.13, "r²SCAN_gap_with_the_coupling_eV": 4.13, "valence_top_at": "Γ", "conduction_bottom_at": "Γ", "valence_spin_splitting_meV": 0, "valence_spin_splitting_coefficient_α_eV_Å": 0, "conduction_spin_splitting_meV": 0, "conduction_spin_splitting_coefficient_α_eV_Å": 0}, "ground_state": {"method": "r²SCAN", "program": "dft", "energy_above_hull_meV_per_atom": 0, "magnetic_order": "none"}, "notes_on_the_results": {"notes": ["Without the coupling, neither edge is a threefold level that lies clear of the other bands, so no split-off energy is given."]}, "run_times": {"this_property": ["r²SCAN+SOC single point with band energies (64 atoms, 12 k-points, with a search for the band edges over many further k-points): 44 s on 16 vCPUs (AMD EPYC)."]}}